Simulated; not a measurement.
{"formula": "Ta3Mo3N4", "space_group": "P4mm", "property": "Bader charges", "method": {"name": "r²SCAN, with Bader's analysis of the density", "program": "our DFT code", "known_error": "In our tests on over 100 crystals, our DFT code's and VASP's mean charges of an element differed by 0.01 e in the median, and by about 0.3 e at most, in perchlorates, where our DFT code's match a calculation with all the electrons."}, "notes": ["Sites are numbered by element in the order of the structure's list, and are given only where an element's atoms differ by 0.05 e or more.", "A Bader charge is not an oxidation state: in a salt it's usually smaller, and in an alloy it also counts how the atoms share the space.", "Our own script averages the atoms' charges, and gives any maximum of the density on a bond between two like atoms of a non-metal or metalloid to those atoms.", "Electrons between the atoms, as in an electride, count as an atom's unless the density has a maximum there.", "The values leave out spin–orbit coupling."], "structure": {"cell": {"a": 3.029, "c": 12.614}, "sites": [["Ta", "1a", 0, 0, 0], ["Ta", "1a", 0, 0, 0.2928], ["Ta", "1b", 0.5, 0.5, 0.5012], ["Mo", "1a", 0, 0, 0.6521], ["Mo", "1b", 0.5, 0.5, 0.1471], ["Mo", "1b", 0.5, 0.5, 0.794], ["N", "1a", 0, 0, 0.4731], ["N", "1a", 0, 0, 0.8213], ["N", "1b", 0.5, 0.5, 0.3242], ["N", "1b", 0.5, 0.5, 0.9701]], "relaxed_in": "r²SCAN", "starting_structure": "a calculated one from the Materials Project"}, "values": {"mean_charges_e": {"Ta": 1.75, "Mo": 0.51, "N": -1.7}, "charges_of_unlike_sites_e": {"Ta1": 1.75, "Ta2": 1.71, "Ta3": 1.79, "Mo1": 0.25, "Mo2": 0.02, "Mo3": 1.27, "N1": -1.76, "N2": -1.56, "N3": -1.75, "N4": -1.71}, "mean_basin_volumes_Å3": {"Ta": 11.5, "Mo": 14.1, "N": 9.8}}, "ground_state": {"method": "r²SCAN", "program": "our DFT code", "energy_above_hull_meV_per_atom": 62, "magnetic_order": "none"}, "run_times": {"this_property": ["Our DFT code, r²SCAN single point with Bader charges (10 atoms, 768 k-points): 46 s on 4 vCPUs (AMD EPYC)."]}}